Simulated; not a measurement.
{"formula": "MgTiIn", "space_group": "Pmmn", "property": "electric field gradients and quadrupole couplings", "method": {"name": "r²SCAN", "program": "dft", "known_error": "In our tests on 74 crystals, none a known magnet or with a U, 83 quadrupole couplings lay typically 10% from the measured ones, but small ones can be far off, and in four salts with nearly degenerate d orbitals Fe's Mössbauer splittings were mostly 1.6 to 3 times too large."}, "notes": ["The gradients are for atoms at rest. Vzz is the tensor's principal value of largest size. A coupling is the size of eQVzz/h, for the isotope's tabulated quadrupole moment Q (Stone, IAEA, INDC(NDS)-0833, 2021).", "Spin–orbit coupling is left out, which can move the gradients at and beside In. In our tests it moved some heavy elements' by next to nothing, and Bi's in Bi₂Se₃ by over half.", "The gradients are those of the magnetic state, whose order, uneven filling of the orbitals or slight distortion can give a site a gradient or an asymmetry that the structure's symmetry forbids. Where it makes a site's atoms differ, the largest is given. An NQR line leaves out the hyperfine field of that order, which would split it."], "caution": "Some of these results are doubtful; see the notes after them.", "structure": {"origin_choice": 2, "cell": {"a": 3.3, "b": 3.783, "c": 9.723}, "sites": [["Mg", "2a", 0.25, 0.25, 0.0929], ["Ti", "2a", 0.25, 0.25, 0.4287], ["In", "2a", 0.25, 0.25, 0.7355]], "relaxed_in": "r²SCAN", "starting_structure": "a calculated one from the Alexandria database"}, "values": {"sites": {"Mg": {"Vzz_1e21_V_per_m2": -0.87, "asymmetry": 0.36, "isotope": "25Mg", "quadrupole_coupling_size_MHz": 4.18, "highest_NQR_line_MHz": 1.22}, "Ti": {"Vzz_1e21_V_per_m2": -2.38, "asymmetry": 0.86, "isotope": "49Ti", "quadrupole_coupling_size_MHz": 14.2, "highest_NQR_line_MHz": 2.8}, "In": {"Vzz_1e21_V_per_m2": 4.68, "asymmetry": 0.24, "Vzz_axis": "towards a neighbouring In", "isotope": "115In", "quadrupole_coupling_size_MHz": 87.3, "highest_NQR_line_MHz": 14.5}}}, "ground_state": {"method": "r²SCAN", "program": "dft", "energy_above_hull_meV_per_atom": 55, "magnetic_order": "antiferromagnetic"}, "notes_on_the_results": {"notes": ["By Löwdin's projections, In's p orbital along the axis of Vzz holds 0.87 electrons, and the two across it 1.06 each on average. These counts move charge from anions to cations, so they compare only between sites with like neighbours, and to about 0.03 electron. In our tests an imbalance of under 0.2 electron followed the gradient poorly.", "At Mg and Ti, a coarser mesh of k-points may change the gradient by up to a quarter, or by 0.04 × 10²¹ V/m² where it is small.", "Where the asymmetry is near 1, Vzz's sign and axis say little.", "The remaining notes are on the crystal's structure and ground state.", "Only some starts reach its moments, and DFT often gives such a metal moments that the real one lacks, so this one's may not be real.", "In its magnetic order, a distortion strains the crystal by up to 0.9%, which is averaged out in the structure that is given."]}, "run_times": {"this_property": ["r²SCAN single point with electric field gradients, 2 runs (12 atoms, spin-polarised): 37 s (360 k-points) and 58 s (800 k-points) on 16 vCPUs (AMD EPYC).", "r²SCAN single point (12 atoms, 384 k-points, spin-polarised): 43 s on 16 vCPUs (AMD EPYC).", "Together these used 37 vCPU-minutes."]}}